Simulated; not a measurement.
{"formula": "Ce2Ir5B4", "space_group": "Fmmm", "property": "magnetic ground state among collinear orders", "method": {"name": "r²SCAN", "program": "dft", "known_error": "On compounds of Ce, Yb and the actinides in our tests, it told rightly whether a magnet has a net moment or is an antiferromagnet in 29 of 41, and gave moments to 30 of 43 that have no magnetic order. Its competing phases and elements may have used any of our builds. Put on one zero, their energies agreed within 0.13 meV per atom in nine of ten, but about one magnetic run in fifty ended in another state."}, "notes": ["The moments are spins alone, and a site's is that within a sphere whose radius is about 0.4 of its atom's shortest bond.", "The values with spin–orbit coupling rest on a further run, with no atom moved and the spins started along c. All the others leave it out. A small change in Ce's spin doesn't show that the coupling matters little.", "The polarisation is averaged over about 0.1 eV.", "r²SCAN leaves the 4f electron of trivalent Ce at the Fermi level, which can make an insulator a metal. A partly filled 4f shell has several states in r²SCAN, and a calculation can end in one that is up to 0.1 eV per atom above the lowest.", "r²SCAN can give a metal moments that are too large, or that the real one lacks, and can choose the wrong order.", "The moment on Ce is the spin alone, without the orbital moment, which opposes the spin and is usually larger."], "caution": "Some of these results are doubtful; see the notes after them.", "structure": {"cell": {"a": 5.523, "b": 9.952, "c": 11.325}, "sites": [["Ce", "8i", 0, 0, 0.3614], ["Ir", "4a", 0, 0, 0], ["Ir", "8e", 0.25, 0.25, 0], ["Ir", "8f", 0.25, 0.25, 0.25], ["B", "16m", 0, 0.1586, 0.1317]], "relaxed_in": "r²SCAN", "starting_structure": "a calculated one from the Alexandria database"}, "values": {"magnetic_order": "ferromagnetic", "kind_of_order_is_decided_in_this_method": true, "net_moment_μB_per_formula_unit": 2.06, "magnetisation_T": 0.15, "site_moments_μB": {"Ce": 0.89}, "spin_polarisation_at_fermi_level_percent": 48, "with_spin_orbit": {"sizes_of_spin_moments_μB": {"Ce": 0.86}, "net_spin_moment_μB_per_formula_unit": 2.01}, "without_it_on_the_same_k_points": {"sizes_of_spin_moments_μB": {"Ce": 0.9}, "net_spin_moment_μB_per_formula_unit": 2.08}, "list_of_orders": [{"order": "parallel spins", "energy_meV_per_magnetic_atom": 0}, {"order": "spins opposed in none of the Ce–Ce pairs at 3.14 Å, half at 3.74 Å and half at 5.58 Å", "energy_meV_per_magnetic_atom": 11.7}, {"order": "spins opposed in none of the Ce–Ce pairs at 3.14 Å, none at 3.74 Å and all at 5.58 Å", "energy_meV_per_magnetic_atom": 11.9}, {"order": "spins opposed in none of the Ce–Ce pairs at 3.14 Å, all at 3.74 Å and all at 5.58 Å", "energy_meV_per_magnetic_atom": 12.2}, {"order": "spins opposed in all of the Ce–Ce pairs at 3.14 Å, none at 3.74 Å and none at 5.58 Å", "energy_meV_per_magnetic_atom": 21}]}, "ground_state": {"method": "r²SCAN", "program": "dft", "energy_above_hull_meV_per_atom": 0}, "notes_on_the_results": {"notes": ["By their coarse meshes of k-points, the list's energies can be several meV off.", "This is the lowest state found from 11 collinear starts. The list's distances and energies, per Ce, are from rougher runs with fewer k-points, on the structure relaxed from parallel spins. With the two compared states relaxed and with the full k-points, the best other state lies 11.0 meV per Ce higher. The list leaves out further states, from +15.0 up."]}}